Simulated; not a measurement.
{"formula": "La2InSb4", "space_group": "P-4m2", "property": "Mössbauer parameters", "of": {"nucleus": "121Sb"}, "method": {"name": "r²SCAN+rVV10", "program": "dft", "known_error": "In our tests its isomer shifts missed 16 measured ones by 0.5 mm/s on average, and its quadrupole couplings missed 83 measured ones of various elements, three of them Sb's, by 10% in the median."}, "notes": ["The parameters are for atoms at rest. Velocities are for the γ ray of 37.13 keV. The coupling is eQVzz, for the ground level's tabulated quadrupole moment Q of −543 mb (Stone, IAEA, INDC(NDS)-0833, 2021). A site's number counts its element's sites in the structure's order.", "The isomer shift is against InSb, from the density at the nucleus by a straight line that is fitted to the measured shifts of 16 sites. In our tests that line put InSb itself at +0.47 mm/s, and not at zero. How well it ranks similar crystals hasn't been tested.", "Spin–orbit coupling is left out, which can move the gradients at and beside In and Sb. In our tests it moved some heavy elements' by next to nothing, and Bi's in Bi₂Se₃ by over half."], "values": {"sites": {"Sb1": {"isomer_shift_mm_per_s": -0.95, "quadrupole_coupling_mm_per_s": 16.97, "Vzz_1e21_V_per_m2": -38.7, "asymmetry": 0, "Vzz_axis": "along c"}, "Sb2": {"isomer_shift_mm_per_s": -0.82, "quadrupole_coupling_mm_per_s": 14.88, "Vzz_1e21_V_per_m2": -33.9, "asymmetry": 0, "Vzz_axis": "along c"}, "Sb3": {"isomer_shift_mm_per_s": 0.5, "quadrupole_coupling_mm_per_s": 11.3, "Vzz_1e21_V_per_m2": -25.8, "asymmetry": 0.06, "Vzz_axis": "at right angles to c"}}, "mean_isomer_shift_mm_per_s": -0.19}, "structure": {"cell": {"a": 4.411, "c": 11.042}, "sites": [["La", "2g", 0, 0.5, 0.2736], ["In", "1a", 0, 0, 0], ["Sb", "1c", 0.5, 0.5, 0.5], ["Sb", "1d", 0, 0, 0.5], ["Sb", "2g", 0, 0.5, 0.8321]], "relaxed_in": "r²SCAN+rVV10", "starting_structure": "a calculated one, made by putting other elements into a structure from the Materials Project or the Crystallography Open Database and relaxing it with the learned potential PET-OMat"}, "ground_state": {"method": "r²SCAN+rVV10", "program": "dft", "energy_above_hull_meV_per_atom": 18, "magnetic_order": "none"}, "notes_on_the_results": {"notes": ["By Löwdin's projections, Sb1's valence shell holds 1.64 s and 3.39 p electrons, of which the p orbital along the axis of Vzz holds 1.37 electrons, and the two across it 1.01 each on average; Sb2's valence shell holds 1.63 s and 3.39 p electrons, of which the p orbital along the axis of Vzz holds 1.35 electrons, and the two across it 1.02 each on average; Sb3's valence shell holds 1.52 s and 3.66 p electrons, of which the p orbital along the axis of Vzz holds 1.39 electrons, and the two across it 1.13 each on average. These counts move charge from anions to cations, so they compare only between sites with like neighbours, and to about 0.03 electron. In our tests such counts followed large changes of a gradient, but not always those of about 10%. In a few test crystals an s electron was worth about −19 mm/s of shift, and a p electron +1."]}, "run_times": {"this_property": ["r²SCAN+rVV10 single point with electric field gradients (7 atoms, 1,960 k-points): 22 s on 16 vCPUs (AMD EPYC).", "r²SCAN+rVV10 single point with electric field gradients (7 atoms, 800 k-points): 50 s on 4 vCPUs (AMD EPYC).", "r²SCAN+rVV10 single point (7 atoms, 384 k-points): 42 s on 4 vCPUs (AMD EPYC).", "Together these used 12 vCPU-minutes."]}}